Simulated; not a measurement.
{"formula": "AuAl2", "space_group": "Fm-3m", "property": "core-level shift in X-ray photoemission", "of": {"line": "Au 4f", "reference": "gold, in space group 225"}, "method": {"name": "r²SCAN without spin–orbit coupling, with a core electron lifted to the Fermi level on one atom in a supercell of 24 atoms, and the valence electrons relaxed (ΔSCF). Our own script subtracts the reference crystal's result", "program": "VASP 6.6.1", "known_error": "In our tests on 43 lines of metals it missed the measured shifts by 0.3 eV on average, and Pd's and Pt's in intermetallics were about 0.6 too high."}, "notes": ["A positive shift is a higher binding energy than the reference's. The initial-state part is from the level's depth in the ground state, and the screening part is positive where the hole is screened less well than in the reference. Satellites, vibrations and surfaces are left out.", "The level's depth is from the crystal's own cell, and the screening part from two runs of the supercell with the same settings, with the hole and without. There the hole's atom is a species of its own, and the others may have softer PAW files.", "The reference was calculated at its measured structure."], "structure": {"cell": {"a": 6.01}, "sites": [["Au", "4a", 0, 0, 0], ["Al", "8c", 0.25, 0.25, 0.25]], "relaxed_in": "r²SCAN", "starting_structure": "a measured one from the Crystallography Open Database"}, "values": {"binding_energy_from_the_fermi_level_eV": 85.87, "binding_energy_shift_eV": 1.87, "initial_state_part_eV": 1.91, "screening_part_eV": -0.04, "counted_from": "the Fermi level", "reference_counted_from": "the Fermi level"}, "ground_state": {"method": "r²SCAN", "program": "our DFT code", "energy_above_hull_meV_per_atom": 0, "magnetic_order": "none"}, "run_times": {"this_property": ["VASP, r²SCAN ground state with its core levels, 2 runs: 14 s (1 atom, 23×23×23 k-mesh) and 19 s (3 atoms, 16×16×16 k-mesh) on 16 vCPUs.", "VASP, r²SCAN ΔSCF core-level binding energy from a ground state and a core-hole run, 2 runs (4×4×4 k-mesh): 1.7 min (24 atoms) and 2.1 min (27 atoms) on 16 vCPUs (AMD EPYC).", "Together these used 70 vCPU-minutes.", "Its runs, timed or not, include those on its reference."]}}